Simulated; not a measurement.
{"series": "the step X–H + NH₃ → X–NH₂ + H₂ (X is the site's own atom), at the dangling bonds in a stack of SiO₂ on strained Si₀.₅Ge₀.₅(001)", "what_changes": "the site", "about": "These values are gathered from the members' own records, and the series may have further members that aren't given here. A pair of members is compared in the methods that have both. The methods disagree on it if two put it in opposite orders, each by more than any stated margin, and it's otherwise too close to tell if one is within that margin. Signs are counted likewise. A percentage is null where the mean size is within the margin. Agreement between methods doesn't show that they're right.", "quantities": [{"quantity": "the barrier from the start, in eV", "methods_and_checks": ["Plane-wave PAW DFT, with waves that fade out about a cutoff of 510 eV and end at 561, the one k-point (¼, ¼, ¼) and 0.01 eV of Gaussian smearing. A learned potential proposed each route, and r²SCAN and HSE06 each relaxed its ends and its elastic band, unless a member's note says otherwise. The other hybrids are single points on HSE06's path, and the other functionals on r²SCAN's. Each member has its own lowest route, so the partner atoms can differ, as well as what the series changes. A route has a start and an end. Each is this route's own local minimum, with the reactants or the products side by side, and their lowest form can lie well under it. Against 10 measured activation energies of H₂'s reaction with dangling bonds and of the H's loss, with zero-point terms, HSE06 was 0.35 eV off on average (16% of their size). That missed our marks, but beat predicting no change between like cases. The others' mean misses were: HISS 0.36 eV (17%), r²SCAN 0.39 eV (18%). At the Si and Ge of a channel, its barriers counted from H₂ in the gas were on average 0.33 eV too low (21%), and its energies to free an H atom 0.48 eV too high (18%). Some of the measured barriers count from H₂ dissolved in the oxide, which could move that first error by 0.1 eV (6%) either way. Those are all in Si, SiGe, SiC or SiO₂, and no other material's, passivant's or step's energy was checked. On SiO₂ on strained Si₀.₅Ge₀.₅(001): The disorder of so small a cell leaves a built-in field of about 0.5 V/nm in the film, in HSE06, which shifts its levels with depth."], "members": [{"member": "a dangling bond on Si, backed by three O, at H113, 3.6 Å into the amorphous SiO₂ from interface 2, strained Si₀.₅Ge₀.₅(001) under SiO₂", "note": "In HSE06 the program warned that an end may lie above its minimum, which would make the barrier from it too low. In r²SCAN another route's start, with the reactants placed otherwise, lies 0.14 eV under this one's, so the barrier from there is that much higher. In r²SCAN another route's end, with the products placed otherwise, lies 0.14 eV under this one's, so the barrier from there is that much higher.", "HSE06": 1.39, "HISS": 1.57, "r²SCAN": 1.39, "r²SCAN+rVV10": 1.38, "RPBE": 1.18}, {"member": "a dangling bond on Si, backed by two Si and one Ge, at H110, 0.8 Å into the Si₀.₅Ge₀.₅ from interface 2, strained Si₀.₅Ge₀.₅(001) under SiO₂", "note": "In HSE06 and r²SCAN an atom over 5 Å away moves by over 0.4 Å between the ends, so the energies may include a change in the stack itself.", "HSE06": 0.89, "HISS": 1.03, "r²SCAN": 1.04, "r²SCAN+rVV10": 1.03, "RPBE": 0.98}], "agreement": {"margin": 0.05, "all methods": {"on_each_member's_sign": {"agree": 2, "disagree": 0}, "on_each_pair's_order": {"agree": 1, "disagree": 0}}, "HISS against HSE06": {"on_each_member's_sign": {"agree": 2, "disagree": 0}, "on_each_pair's_order": {"agree": 1, "disagree": 0}, "mean_difference": 0.16, "mean_absolute_difference_as_percent_of_the_mean_size": 14.0, "mean_absolute_difference_in_changes_between_members_as_percent_of_their_mean_size": 8.0}, "r²SCAN against HSE06": {"on_each_member's_sign": {"agree": 2, "disagree": 0}, "on_each_pair's_order": {"agree": 1, "disagree": 0}, "mean_difference": 0.075, "mean_absolute_difference_as_percent_of_the_mean_size": 6.6, "mean_absolute_difference_in_changes_between_members_as_percent_of_their_mean_size": 30.0}, "r²SCAN+rVV10 against HSE06": {"on_each_member's_sign": {"agree": 2, "disagree": 0}, "on_each_pair's_order": {"agree": 1, "disagree": 0}, "mean_difference": 0.065, "mean_absolute_difference_as_percent_of_the_mean_size": 6.6, "mean_absolute_difference_in_changes_between_members_as_percent_of_their_mean_size": 30.0}, "RPBE against HSE06": {"on_each_member's_sign": {"agree": 2, "disagree": 0}, "on_each_pair's_order": {"agree": 1, "disagree": 0}, "mean_difference": -0.06, "mean_absolute_difference_as_percent_of_the_mean_size": 13.2, "mean_absolute_difference_in_changes_between_members_as_percent_of_their_mean_size": 60.0}}}, {"quantity": "the reverse barrier, in eV", "methods_and_checks": ["Plane-wave PAW DFT, with waves that fade out about a cutoff of 510 eV and end at 561, the one k-point (¼, ¼, ¼) and 0.01 eV of Gaussian smearing. A learned potential proposed each route, and r²SCAN and HSE06 each relaxed its ends and its elastic band, unless a member's note says otherwise. The other hybrids are single points on HSE06's path, and the other functionals on r²SCAN's. Each member has its own lowest route, so the partner atoms can differ, as well as what the series changes. A route has a start and an end. Each is this route's own local minimum, with the reactants or the products side by side, and their lowest form can lie well under it. Against 10 measured activation energies of H₂'s reaction with dangling bonds and of the H's loss, with zero-point terms, HSE06 was 0.35 eV off on average (16% of their size). That missed our marks, but beat predicting no change between like cases. The others' mean misses were: HISS 0.36 eV (17%), r²SCAN 0.39 eV (18%). At the Si and Ge of a channel, its barriers counted from H₂ in the gas were on average 0.33 eV too low (21%), and its energies to free an H atom 0.48 eV too high (18%). Some of the measured barriers count from H₂ dissolved in the oxide, which could move that first error by 0.1 eV (6%) either way. Those are all in Si, SiGe, SiC or SiO₂, and no other material's, passivant's or step's energy was checked. On SiO₂ on strained Si₀.₅Ge₀.₅(001): The disorder of so small a cell leaves a built-in field of about 0.5 V/nm in the film, in HSE06, which shifts its levels with depth."], "members": [{"member": "a dangling bond on Si, backed by three O, at H113, 3.6 Å into the amorphous SiO₂ from interface 2, strained Si₀.₅Ge₀.₅(001) under SiO₂", "note": "In HSE06 the program warned that an end may lie above its minimum, which would make the barrier from it too low. In r²SCAN another route's start, with the reactants placed otherwise, lies 0.14 eV under this one's, so the barrier from there is that much higher. In r²SCAN another route's end, with the products placed otherwise, lies 0.14 eV under this one's, so the barrier from there is that much higher.", "HSE06": 1.63, "HISS": 1.81, "r²SCAN": 1.67, "r²SCAN+rVV10": 1.67, "RPBE": 1.51}, {"member": "a dangling bond on Si, backed by two Si and one Ge, at H110, 0.8 Å into the Si₀.₅Ge₀.₅ from interface 2, strained Si₀.₅Ge₀.₅(001) under SiO₂", "note": "In HSE06 and r²SCAN an atom over 5 Å away moves by over 0.4 Å between the ends, so the energies may include a change in the stack itself.", "HSE06": 0.9, "HISS": 1.05, "r²SCAN": 1.08, "r²SCAN+rVV10": 1.07, "RPBE": 1.01}], "agreement": {"margin": 0.05, "all methods": {"on_each_member's_sign": {"agree": 2, "disagree": 0}, "on_each_pair's_order": {"agree": 1, "disagree": 0}}, "HISS against HSE06": {"on_each_member's_sign": {"agree": 2, "disagree": 0}, "on_each_pair's_order": {"agree": 1, "disagree": 0}, "mean_difference": 0.165, "mean_absolute_difference_as_percent_of_the_mean_size": 13.0, "mean_absolute_difference_in_changes_between_members_as_percent_of_their_mean_size": 4.1}, "r²SCAN against HSE06": {"on_each_member's_sign": {"agree": 2, "disagree": 0}, "on_each_pair's_order": {"agree": 1, "disagree": 0}, "mean_difference": 0.11, "mean_absolute_difference_as_percent_of_the_mean_size": 8.7, "mean_absolute_difference_in_changes_between_members_as_percent_of_their_mean_size": 19.2}, "r²SCAN+rVV10 against HSE06": {"on_each_member's_sign": {"agree": 2, "disagree": 0}, "on_each_pair's_order": {"agree": 1, "disagree": 0}, "mean_difference": 0.105, "mean_absolute_difference_as_percent_of_the_mean_size": 8.3, "mean_absolute_difference_in_changes_between_members_as_percent_of_their_mean_size": 17.8}, "RPBE against HSE06": {"on_each_member's_sign": {"agree": 2, "disagree": 0}, "on_each_pair's_order": {"agree": 1, "disagree": 0}, "mean_difference": -0.005, "mean_absolute_difference_as_percent_of_the_mean_size": 9.1, "mean_absolute_difference_in_changes_between_members_as_percent_of_their_mean_size": 31.5}}}, {"quantity": "the reaction energy, in eV", "methods_and_checks": ["Plane-wave PAW DFT, with waves that fade out about a cutoff of 510 eV and end at 561, the one k-point (¼, ¼, ¼) and 0.01 eV of Gaussian smearing. A learned potential proposed each route, and r²SCAN and HSE06 each relaxed its ends and its elastic band, unless a member's note says otherwise. The other hybrids are single points on HSE06's path, and the other functionals on r²SCAN's. Each member has its own lowest route, so the partner atoms can differ, as well as what the series changes. A route has a start and an end. Each is this route's own local minimum, with the reactants or the products side by side, and their lowest form can lie well under it. Against 10 measured activation energies of H₂'s reaction with dangling bonds and of the H's loss, with zero-point terms, HSE06 was 0.35 eV off on average (16% of their size). That missed our marks, but beat predicting no change between like cases. The others' mean misses were: HISS 0.36 eV (17%), r²SCAN 0.39 eV (18%). At the Si and Ge of a channel, its barriers counted from H₂ in the gas were on average 0.33 eV too low (21%), and its energies to free an H atom 0.48 eV too high (18%). Some of the measured barriers count from H₂ dissolved in the oxide, which could move that first error by 0.1 eV (6%) either way. Those are all in Si, SiGe, SiC or SiO₂, and no other material's, passivant's or step's energy was checked. On SiO₂ on strained Si₀.₅Ge₀.₅(001): The disorder of so small a cell leaves a built-in field of about 0.5 V/nm in the film, in HSE06, which shifts its levels with depth."], "members": [{"member": "a dangling bond on Si, backed by three O, at H113, 3.6 Å into the amorphous SiO₂ from interface 2, strained Si₀.₅Ge₀.₅(001) under SiO₂", "note": "In HSE06 the program warned that an end may lie above its minimum, which would make the barrier from it too low. In r²SCAN another route's start, with the reactants placed otherwise, lies 0.14 eV under this one's, so the barrier from there is that much higher. In r²SCAN another route's end, with the products placed otherwise, lies 0.14 eV under this one's, so the barrier from there is that much higher.", "HSE06": -0.24, "HISS": -0.25, "r²SCAN": -0.29, "r²SCAN+rVV10": -0.3, "RPBE": -0.33}, {"member": "a dangling bond on Si, backed by two Si and one Ge, at H110, 0.8 Å into the Si₀.₅Ge₀.₅ from interface 2, strained Si₀.₅Ge₀.₅(001) under SiO₂", "note": "In HSE06 and r²SCAN an atom over 5 Å away moves by over 0.4 Å between the ends, so the energies may include a change in the stack itself.", "HSE06": -0.01, "HISS": -0.02, "r²SCAN": -0.04, "r²SCAN+rVV10": -0.05, "RPBE": -0.02}], "agreement": {"margin": 0.05, "all methods": {"on_each_member's_sign": {"agree": 1, "disagree": 0, "too_close_to_tell": 1}, "on_each_pair's_order": {"agree": 1, "disagree": 0}}, "HISS against HSE06": {"on_each_member's_sign": {"agree": 1, "disagree": 0, "too_close_to_tell": 1}, "on_each_pair's_order": {"agree": 1, "disagree": 0}, "mean_difference": -0.01, "mean_absolute_difference_as_percent_of_the_mean_size": 8.0, "mean_absolute_difference_in_changes_between_members_as_percent_of_their_mean_size": 0.0}, "r²SCAN against HSE06": {"on_each_member's_sign": {"agree": 1, "disagree": 0, "too_close_to_tell": 1}, "on_each_pair's_order": {"agree": 1, "disagree": 0}, "mean_difference": -0.04, "mean_absolute_difference_as_percent_of_the_mean_size": 32.0, "mean_absolute_difference_in_changes_between_members_as_percent_of_their_mean_size": 8.7}, "r²SCAN+rVV10 against HSE06": {"on_each_member's_sign": {"agree": 1, "disagree": 0, "too_close_to_tell": 1}, "on_each_pair's_order": {"agree": 1, "disagree": 0}, "mean_difference": -0.05, "mean_absolute_difference_as_percent_of_the_mean_size": 40.0, "mean_absolute_difference_in_changes_between_members_as_percent_of_their_mean_size": 8.7}, "RPBE against HSE06": {"on_each_member's_sign": {"agree": 1, "disagree": 0, "too_close_to_tell": 1}, "on_each_pair's_order": {"agree": 1, "disagree": 0}, "mean_difference": -0.05, "mean_absolute_difference_as_percent_of_the_mean_size": 40.0, "mean_absolute_difference_in_changes_between_members_as_percent_of_their_mean_size": 34.8}}}, {"quantity": "the top's height over the separated reactants, with the site neutral, any molecule in the gas and any carrier at the band edge of Si₀.₅Ge₀.₅, in eV", "methods_and_checks": ["Plane-wave PAW DFT, with waves that fade out about a cutoff of 510 eV and end at 561, the one k-point (¼, ¼, ¼) and 0.01 eV of Gaussian smearing. A learned potential proposed each route, and r²SCAN and HSE06 each relaxed its ends and its elastic band, unless a member's note says otherwise. The other hybrids are single points on HSE06's path, and the other functionals on r²SCAN's. Each member has its own lowest route, so the partner atoms can differ, as well as what the series changes. A route has a start and an end. Each is this route's own local minimum, with the reactants or the products side by side, and their lowest form can lie well under it. Against 10 measured activation energies of H₂'s reaction with dangling bonds and of the H's loss, with zero-point terms, HSE06 was 0.35 eV off on average (16% of their size). That missed our marks, but beat predicting no change between like cases. The others' mean misses were: HISS 0.36 eV (17%), r²SCAN 0.39 eV (18%). At the Si and Ge of a channel, its barriers counted from H₂ in the gas were on average 0.33 eV too low (21%), and its energies to free an H atom 0.48 eV too high (18%). Some of the measured barriers count from H₂ dissolved in the oxide, which could move that first error by 0.1 eV (6%) either way. Those are all in Si, SiGe, SiC or SiO₂, and no other material's, passivant's or step's energy was checked. On SiO₂ on strained Si₀.₅Ge₀.₅(001): The disorder of so small a cell leaves a built-in field of about 0.5 V/nm in the film, in HSE06, which shifts its levels with depth."], "members": [{"member": "a dangling bond on Si, backed by three O, at H113, 3.6 Å into the amorphous SiO₂ from interface 2, strained Si₀.₅Ge₀.₅(001) under SiO₂", "note": "In HSE06 the program warned that an end may lie above its minimum, which would make the barrier from it too low. In r²SCAN another route's start, with the reactants placed otherwise, lies 0.14 eV under this one's, so the barrier from there is that much higher. In r²SCAN another route's end, with the products placed otherwise, lies 0.14 eV under this one's, so the barrier from there is that much higher.", "HSE06": 1.61, "HISS": 1.72, "r²SCAN": 1.38, "r²SCAN+rVV10": 1.15, "RPBE": 1.86}, {"member": "a dangling bond on Si, backed by two Si and one Ge, at H110, 0.8 Å into the Si₀.₅Ge₀.₅ from interface 2, strained Si₀.₅Ge₀.₅(001) under SiO₂", "note": "In HSE06 and r²SCAN an atom over 5 Å away moves by over 0.4 Å between the ends, so the energies may include a change in the stack itself.", "HSE06": 1.85, "HISS": 1.92, "r²SCAN": 1.75, "r²SCAN+rVV10": 1.48, "RPBE": 2.45}], "agreement": {"margin": 0.05, "all methods": {"on_each_member's_sign": {"agree": 2, "disagree": 0}, "on_each_pair's_order": {"agree": 1, "disagree": 0}}, "HISS against HSE06": {"on_each_member's_sign": {"agree": 2, "disagree": 0}, "on_each_pair's_order": {"agree": 1, "disagree": 0}, "mean_difference": 0.09, "mean_absolute_difference_as_percent_of_the_mean_size": 5.2, "mean_absolute_difference_in_changes_between_members_as_percent_of_their_mean_size": 16.7}, "r²SCAN against HSE06": {"on_each_member's_sign": {"agree": 2, "disagree": 0}, "on_each_pair's_order": {"agree": 1, "disagree": 0}, "mean_difference": -0.165, "mean_absolute_difference_as_percent_of_the_mean_size": 9.5, "mean_absolute_difference_in_changes_between_members_as_percent_of_their_mean_size": 54.2}, "r²SCAN+rVV10 against HSE06": {"on_each_member's_sign": {"agree": 2, "disagree": 0}, "on_each_pair's_order": {"agree": 1, "disagree": 0}, "mean_difference": -0.415, "mean_absolute_difference_as_percent_of_the_mean_size": 24.0, "mean_absolute_difference_in_changes_between_members_as_percent_of_their_mean_size": 37.5}, "RPBE against HSE06": {"on_each_member's_sign": {"agree": 2, "disagree": 0}, "on_each_pair's_order": {"agree": 1, "disagree": 0}, "mean_difference": 0.425, "mean_absolute_difference_as_percent_of_the_mean_size": 24.6, "mean_absolute_difference_in_changes_between_members_as_percent_of_their_mean_size": 145.8}}}]}